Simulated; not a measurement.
{"formula": "ZrI3", "space_group": "Pmmn", "property": "relaxed structure and ground state", "method": {"name": "PBE", "program": "VASP 6.6.1", "in_general": "The crystal is relaxed with density functional theory in VASP, a plane-wave PAW code, using PBE, a GGA functional, with spin. DFT starts from a learned potential's guess (PET-MAD or PET-OMat) where that lies near the starting structure, and from the starting structure too where the guess goes far. A few collinear magnetic orders are tried wherever a moment survives, and the relaxation keeps the starting symmetry unless such an order lowers it. All this is at 0 K, for perfectly ordered crystals, without zero-point energy, spin–orbit coupling, a Hubbard U or long-range dispersion forces. VASP gives the energies, forces and stresses, and our own optimiser moves the atoms and the cell, with the stress corrected for the finite cutoff.", "caveats": ["Spin–orbit coupling, which is left out, may narrow or close this gap. In our tests on 207 iodides, pooled over methods from PBE and r²SCAN to hybrids and G₀W₀, it took 0.2 eV off the gap in the median, and up to 0.5.", "An early structure has it in P6₃/mcm. This is the later one, in Pmmn, with Zr in pairs."]}, "values": {"volume_Å3_per_atom": 48.52, "density_g_per_cm3": 4.04, "formation_energy_eV_per_atom": -0.976, "band_gap_eV": 0.19, "least_direct_gap_eV": 0.21, "magnetic_order": "none"}, "structure": {"origin_choice": 2, "cell": {"a": 6.689, "b": 14.145, "c": 8.205}, "sites": [["Zr", "4f", 0.0166, 0.25, 0.2487], ["I", "2a", 0.25, 0.25, 0.9521], ["I", "2b", 0.25, 0.75, 0.4634], ["I", "4e", 0.25, 0.1009, 0.3972], ["I", "4e", 0.25, 0.6054, 0.895]], "relaxed_in": "PBE", "starting_structure": "a calculated one from the Materials Project", "before_relaxation": {"space_group": "Pmmn", "origin_choice": 2, "cell": {"a": 6.68, "b": 13.194, "c": 7.6}, "sites": [["Zr", "4f", 0.0178, 0.25, 0.2469], ["I", "2a", 0.25, 0.25, 0.9266], ["I", "2b", 0.25, 0.75, 0.4424], ["I", "4e", 0.25, 0.0904, 0.4076], ["I", "4e", 0.25, 0.595, 0.9081]]}}, "notes_on_the_results": {"notes": ["Relaxed ZrI₃: space group Pmmn, 16 atoms in the primitive cell, 48.52 Å³ per atom, 4.04 g/cm³", "Neighbours: Zr has 6 I (3 at 2.89 and 3 at 2.96 Å) and 2 Zr at 3.12 and 3.57 Å [ZrI₆ octahedron, angles 87 to 94°]. I1 has 2 Zr at 2.89 Å (65° apart). I2 has 2 Zr at 2.96 Å (74° apart). I3 has 2 Zr at 2.89 Å (65° apart). I4 has 2 Zr at 2.96 Å (74° apart).", "The strongest bonds, judged by their lengths, form chains, and the shortest contact between those is I–I at 4.71 Å.", "Formation energy: −0.976 eV per atom, from hcp Zr (space group P6_3/mmc) and solid I₂ (space group Cmce).", "Magnetism: no moments. No lower state came from starting with parallel or opposed spins.", "Band gap (PBE): 0.19 eV, indirect, from the zone-boundary point k = (0.5, 0.5, 0.5) to Γ. The least direct gap is 0.21 eV, at the zone-boundary point k = (0.5, 0.5, 0.5). Spin–orbit coupling, which is left out, may narrow or close this gap. In our tests on 207 iodides, pooled over methods from PBE and r²SCAN to hybrids and G₀W₀, it took 0.2 eV off the gap in the median, and up to 0.5. Here k is in the reciprocal axes of the conventional cell."]}, "run_times": {"this_calculation": ["The learned potential PET-MAD, first guess at the structure, which DFT may not use (16 atoms): 13 s on 4 vCPUs (AMD EPYC).", "VASP, PBE single point, 4 runs (16 atoms): from 43 s (12 k-points, light settings) to 96 s (32 k-points) on 32 vCPUs, summing to 5.1 min.", "The learned potential PET-OMat, finite-difference Hessian to precondition DFT's relaxation, 3 runs (16 atoms): 10 to 11 s each on 4 vCPUs (Intel Xeon), summing to 31 s.", "VASP, PBE relaxation, 3 runs (16 atoms): from 4.4 min (18 k-points, 3 steps) to 10 min (18 k-points, 8 steps) on 32 vCPUs (AMD EPYC), summing to 21 min.", "VASP, PBE single point with band energies (16 atoms, 36 k-points, bands at 87 k-points): 5.5 min on 32 vCPUs (AMD EPYC).", "Together these used 17 vCPU-hours."]}}